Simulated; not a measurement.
{"subject": "Segregation of B in place of Si to the metastable form of the coincidence interface of tetragonal MoSi2(110) with O-terminated α-quartz SiO2(0001)", "series": ["Guests in place of Si at the metastable form of the coincidence interface of tetragonal MoSi2(110) with O-terminated α-quartz SiO2(0001), in which the guest changes", "B in place of Si at the interfaces of MoSi2 (C11b), in which the other material or the faces that meet changes"], "method": "Plane-wave PAW r²SCAN, at a cutoff of 540 eV, with no spin–orbit coupling, zero-point energy or entropy. The periodic cell has 260 sites and one guest for every 1.59 nm² of the interface, 13.6 Å from its images. Its size is fixed, and its second interface, whose atoms are held, is 11.6 Å away across the MoSi2. The learned potential PET-MAD proposed forms at the interface from 94 starts. r²SCAN relaxed 8 of those forms, mostly the likeliest to be lowest. The perfect crystal, in a cell of 81 sites, was searched likewise. Throughout, the perfect crystal included, the guest replaces one Si atom. It may prefer another sort of site, which isn't compared here. A guest beside a vacancy wasn't tried, and a large one may lie lower there. Nor was it tried on the sites of the SiO2 or inside that, where it may lie lower. Relaxations ran to 0.015 eV/Å, looser than the program's default, on 2 k-points with a Gaussian smearing of 0.25 eV. Each energy is a single point on 16 k-points, at a smearing of 0.15 eV, with a search for lower electronic states, extrapolated to no smearing. In those the program solves a few k-points and interpolates to the rest, which isn't its default, and the search's trials take a coarser mesh. The other cells' meshes are about as dense. The other methods are such single points on r²SCAN's lowest structures, scaled to their own volume of MoSi2: PBEsol (510 eV, lengths × 0.9978) and RPBE (510 eV, lengths × 1.0101). Neighbours are an element's atoms up to 1.25 times as far as its nearest. A segregation energy is a form's energy less that of the guest's lowest form in the perfect crystal, so a negative one means that the interface binds it. The perfect crystal's lowest form was also relaxed in r²SCAN in a cell of 432 sites. That changes its lowest energy by -0.05 eV in r²SCAN, -0.03 eV in PBEsol and -0.04 eV in RPBE, and the segregation energies count from there. Whether the guest would dissolve or precipitate isn't tested.", "known_errors": "In our tests on 6 cases at interfaces, twice the area moved the lowest segregation energy by 0.04 eV on average (8% of the mean size, and at most 0.11 eV), and the change in the work of separation by 0.07 eV on average (8% of the mean size, and at most 0.18 eV). Harder searches on other potentials found a form over 0.05 eV lower, in the bulk or at the interface, in none of 20 random cases, and on the faces in 4 of 20. None of those tests had a compound wire or SiO2. In MoSi2 and WSi2 a defect's energy can converge slowly with the cell's size. So a weak binding's sign may differ at a lower coverage. ", "lab_check": "Too few measurements could be compared to pass or fail our segregation energies at interfaces. Against the only one, a loosely measured enthalpy at Al's interface with Al₂O₃, r²SCAN bound the guest too weakly, by 57% of the measured size.", "clean_interface": {"method": "r²SCAN", "surface_cells_of_wire_and_partner": [9, 7], "angle_between_their_shortest_lattice_vectors_deg": 19.0, "wire_strain_percent": 0, "partner_principal_strains_percent": [4.4, 4.0], "wire_thickness_A": 11.6, "partner_thickness_A": 11.4, "wire_atoms_in_a_full_layer": 27, "wire_atoms_added_at_the_interface": 6, "wires_outer_layers": [{"atoms": 6, "spacing_from_the_partners_first_layer_A": 0.78}, {"atoms": 27, "spacing_from_the_partners_first_layer_A": 2.94}], "pairs_across_the_interface": {"Mo-O": {"shortest_A": 1.95, "within_2.64_A": {"pairs_per_nm2": 1.3, "mean_A": 2.05}}, "Mo-Si": {"shortest_A": 3.42}, "Si-O": {"shortest_A": 1.62, "within_2.12_A": {"pairs_per_nm2": 7.5, "mean_A": 1.64}}, "Si-Si": {"shortest_A": 2.99}}, "work_of_separation_J_m2": 5.2, "parted_face": "The faces keep the interface's own arrangement or number of atoms, so they aren't both perfect.", "work_of_adhesion_against_a_perfect_face_J_m2": 4.78, "work_of_parting_one_layer_within_the_wire_J_m2": 3.61, "bonds_that_the_partners_bare_face_formed_A": {"O-O": [1.46, 1.46, 1.59, 1.61, 1.62]}, "partner": "Every layer of it has distorted, by 0.37 to 0.95 Å.", "found_by": "learned potentials' searches over translations and the number of the wire's formula units, with the lowest forms relaxed in r²SCAN. The orientation and termination were chosen, and the interface was kept sharp.", "antisites": "The clean interface already has Mo near a site of the crystal's Si (1.1 Å from the plane). Sites here are named by their atoms in the clean cell. So a guest or vacancy in such an atom's place is really on the other sublattice, and its binding includes that antisite's removal, while the other element in its place restores the crystal's order."}, "doubts": ["Some of these results are doubtful; see the notes after them."], "in_the_perfect_crystal": [{"form": "in place of Si", "r²SCAN": {"site_without_the_guest": {"neighbours": "9 Si at a mean 2.88 Å and 5 Mo at a mean 2.60 Å", "Voronoi_volume_A3": 13.4}, "guest_to_neighbours_A": {"Si": [2.38, 2.61, 2.61, 2.61, 2.62], "Mo": [2.51, 2.51, 2.51, 2.51, 2.77]}, "guest_Voronoi_volume_A3": 12.7, "largest_move_of_the_host_A": 0.09, "guest_Bader_charge_e": -0.56}}], "at_the_interface": [{"form": "in place of Si, 0.3 Å from the plane, towards the SiO2", "such_places_per_nm2": 0.63, "r²SCAN": {"site_without_the_guest": {"neighbours": "2 O at a mean 1.65 Å", "Voronoi_volume_A3": 14.5}, "guest_off_that_site_A": 1.12, "guest_to_neighbours_A": {"O": [1.3]}, "guest_Voronoi_volume_A3": 15.9, "largest_move_of_the_host_A": 0.74, "guest_Bader_charge_e": 0.79, "segregation_energy_eV": -1.16}}, {"form": "in place of Si, 0.5 Å from the plane, towards the SiO2", "such_places_per_nm2": 0.63, "r²SCAN": {"site_without_the_guest": {"neighbours": "2 O at a mean 1.65 Å", "Voronoi_volume_A3": 15.4}, "guest_to_neighbours_A": {"O": [1.38, 1.43]}, "guest_Voronoi_volume_A3": 13.0, "largest_move_of_the_host_A": 0.36, "guest_Bader_charge_e": 1.36, "segregation_energy_eV": -0.88}}, {"form": "in place of Si, 0.3 Å from the plane, towards the SiO2", "such_places_per_nm2": 0.63, "r²SCAN": {"site_without_the_guest": {"neighbours": "2 O at a mean 1.63 Å", "Voronoi_volume_A3": 15.4}, "guest_off_that_site_A": 0.95, "guest_to_neighbours_A": {"O": [1.3]}, "guest_Voronoi_volume_A3": 16.0, "largest_move_of_the_host_A": 0.8, "guest_Bader_charge_e": 0.79, "segregation_energy_eV": -0.85}}, {"form": "in place of Si, 0.6 Å from the plane, towards the SiO2", "such_places_per_nm2": 0.63, "r²SCAN": {"site_without_the_guest": {"neighbours": "2 O at a mean 1.62 Å", "Voronoi_volume_A3": 15.4}, "guest_to_neighbours_A": {"O": [1.38, 1.39]}, "guest_Voronoi_volume_A3": 13.0, "largest_move_of_the_host_A": 0.24, "guest_Bader_charge_e": 1.4, "segregation_energy_eV": -0.78}}, {"form": "off its site, 2.5 Å from the plane, with one Si site left empty 1.5 Å away", "such_places_per_nm2": 0.63, "r²SCAN": {"site_without_the_guest": {"neighbours": "5 Si at a mean 2.81 Å, 5 Mo at a mean 2.63 Å and 2 O at a mean 3.63 Å", "Voronoi_volume_A3": 15.9}, "guest_off_that_site_A": 1.52, "guest_to_neighbours_A": {"Si": [2.02, 2.09], "Mo": [2.2, 2.33, 2.36, 2.59, 2.65]}, "guest_Voronoi_volume_A3": 13.0, "largest_move_of_the_host_A": 0.19, "guest_Bader_charge_e": -1.31, "segregation_energy_eV": -0.77}}, {"form": "in place of Si, 2.5 Å from the plane", "such_places_per_nm2": 0.63, "r²SCAN": {"site_without_the_guest": {"neighbours": "5 Mo at a mean 2.61 Å, 5 Si at a mean 2.83 Å and 2 O at a mean 3.36 Å", "Voronoi_volume_A3": 15.7}, "guest_off_that_site_A": 1.42, "guest_to_neighbours_A": {"Si": [2.06, 2.07], "Mo": [2.22, 2.34, 2.39, 2.58, 2.69]}, "guest_Voronoi_volume_A3": 13.3, "largest_move_of_the_host_A": 0.17, "guest_Bader_charge_e": -1.24, "segregation_energy_eV": -0.73}}, {"form": "in place of Si, 0.5 Å from the plane, towards the SiO2 (the tightest site)", "such_places_per_nm2": 0.63, "r²SCAN": {"site_without_the_guest": {"neighbours": "2 O at a mean 1.63 Å", "Voronoi_volume_A3": 14.1}, "guest_to_neighbours_A": {"O": [1.37, 1.4]}, "guest_Voronoi_volume_A3": 12.1, "largest_move_of_the_host_A": 0.45, "guest_Bader_charge_e": 1.42, "segregation_energy_eV": -0.5}}, {"form": "in place of Si, 1.8 Å from the plane (the roomiest site)", "such_places_per_nm2": 0.63, "r²SCAN": {"site_without_the_guest": {"neighbours": "5 Mo at a mean 2.63 Å, 5 Si at a mean 2.87 Å and 2 O at a mean 3.62 Å", "Voronoi_volume_A3": 18.1}, "guest_off_that_site_A": 0.87, "guest_to_neighbours_A": {"Mo": [2.16, 2.19, 2.21, 2.3], "Si": [2.97, 3.14, 3.24, 3.27, 3.29, 3.5, 3.52, 3.62, 3.64, 3.71]}, "guest_Voronoi_volume_A3": 16.9, "largest_move_of_the_host_A": 0.2, "guest_Bader_charge_e": -0.65, "segregation_energy_eV": -0.26}}], "lowest_form": {"segregation_energy_eV": {"r²SCAN": -1.16, "PBEsol": -1.14, "RPBE": -1.17}, "agreement": "The methods agree on the sign. In r²SCAN, PBEsol and RPBE the interface binds the guest. They span 0.03 eV, or 3% of the largest."}, "cohesion": {"method": "The cell is parted between its two materials by 13 Å of vacuum, with a dipole correction, and relaxed. The change in the work of separation is the guest's energy on the faces less that in its lowest form at the interface (Rice and Wang's measure), so a positive one strengthens it and a negative one embrittles it. This is ideal brittle parting, with no plasticity, and it matters only as far as the guest gathers there. r²SCAN relaxed 8 of the potential's forms on the faces. The two materials stay joined at the cell's second interface.", "lab_check": "This sort missed its lab check, of the sign of a guest's effect on adhesion. With the guest in the lowest form that counted on either face, r²SCAN (in some cases r²SCAN+rVV10) had the right sign in 12 of 13 cases where it lowers a measured adhesion, and in 6 of 11 where it raises one (3 of 11 before we found values on oxides' faces unsound, and stopped counting them). With the guest kept on the wire's face those were 9 of 13 and 9 of 11. Most of the measurements are loose, and a bare face can be far more reactive than a real one.", "doubts": ["The bare oxygen-rich face is far more reactive than a real one, and the lowest way of pairing its oxygens wasn't searched for.", "Some of these results are doubtful; see the notes after them."], "with_the_guest_on_the_face_of_the_wire": {"form": "in place of Si, 2.6 Å beneath the outermost plane of the face of MoSi2", "r²SCAN": {"site_without_the_guest": {"neighbours": "3 Si at a mean 2.44 Å and 5 Mo at a mean 2.59 Å", "Voronoi_volume_A3": 14.4}, "guest_off_that_site_A": 0.42, "guest_to_neighbours_A": {"Si": [2.03, 2.19], "Mo": [2.25, 2.36, 2.39, 2.54]}, "guest_Voronoi_volume_A3": 11.0, "largest_move_of_the_host_A": 0.67, "guest_Bader_charge_e": -1.03, "change_in_work_function_eV": 0.01, "segregation_energy_eV": -1.23}, "change_in_work_of_separation_eV_per_guest": {"r²SCAN": -0.07, "PBEsol": -0.08, "RPBE": 0.07}, "at_this_coverage": {"r²SCAN": {"J_m2": -0.01, "percent_of_the_clean_work": -0.1}}, "agreement": "The methods disagree on the sign. In r²SCAN and PBEsol it lowers the work of this parting, which may not be the easiest. In RPBE it raises the work of this parting, which may not be the easiest. They span 0.15 eV, or 188% of the largest."}, "with_the_guest_on_the_face_of_the_other_material": "No value is given. That parting may be the easier one.", "notes_on_the_results": {"doubts": ["A form on the faces that relaxed about 0.6 eV lower isn't counted, since in it the guest and another defect lie apart.", "In r²SCAN, PBEsol and RPBE, on the faces, the cell without the guest is magnetic, and the guest can change its moments.", "The clean MoSi2 parts more easily within itself, so this isn't where the joint would break, and its own atoms may also gain by staying on the other face.", "So its faces are metastable, and the value of a guest that disturbs them is unsure by up to about 1.0 eV."]}}, "structure": {"about": "The lowest form at the interface, relaxed in r²SCAN, in Å, from the guest outwards. The interface is normal to z.", "cell": [[13.552, 0.0, 0.0], [6.744, 11.755, 0.0], [-0.349, -0.021, 22.942]], "atoms": "B 0.00 0.00 0.00; O 0.29 0.46 1.18; Mo -0.32 -0.53 -1.95; Si -0.38 1.61 2.17; Si 1.95 0.79 -2.01; Si -0.32 2.11 -2.03; Si 1.97 -1.84 -1.33; O 2.76 -1.42 0.18; O -1.13 2.69 1.24; Si -2.56 0.71 -1.99; O -2.16 -2.39 0.90; Mo -2.58 -1.92 -0.94; O -1.44 0.85 3.09; Si -0.36 -3.07 -2.03; O 0.83 2.35 2.93; O -0.31 -2.58 2.85; Si -2.32 3.28 0.30; Si -1.29 -3.38 1.84; Si 0.78 0.09 -4.21; Si 3.48 -2.16 1.45; O 2.33 -2.78 2.42; Mo 1.88 3.43 -2.01; O -0.30 -4.32 0.96; Si 1.16 -2.64 3.55; Si -1.49 -1.20 -4.20; Mo 4.16 -0.54 -2.05; O 1.37 -1.24 4.31; Mo -1.48 1.41 -4.23; O -4.66 -0.68 0.21; Mo -2.53 3.41 -2.04; Si 2.11 4.24 0.21; Si -2.94 0.62 3.68; O -4.06 0.42 2.54; Si 1.07 -4.79 0.21; Mo -0.36 4.77 -1.31; Si 4.11 2.05 -1.94; Mo 0.76 -2.49 -4.26; Si 0.78 2.74 -4.25; Si 2.11 2.54 3.93; O 4.47 -1.16 2.26; Mo 1.85 -4.45 -2.01; Mo -4.83 -0.52 -1.93; O -3.44 3.75 1.37; Si 3.04 -1.18 -4.18; O 0.93 5.16 0.96; O 3.50 2.69 3.12; Mo 3.04 1.43 -4.24; O -2.83 -0.70 4.59; O 2.26 1.22 4.81; Si -5.26 0.05 1.50; Mo -2.59 -4.39 -2.05; Si 4.08 -3.12 -2.11; O -2.29 -4.32 2.71; Si -3.74 0.09 -4.19; O 4.40 -3.38 0.88; Si -4.85 2.07 -2.03; Si 1.59 -0.11 5.44; O 3.40 4.40 1.20; O 5.17 2.34 1.13; Si -1.49 -3.79 -4.22; O -3.29 1.95 4.53; Si 4.42 3.45 2.04; Si -4.77 -3.09 -1.98; Si -1.45 4.05 -4.23; O 0.15 0.31 6.04; O 1.25 -3.90 4.57; Si -0.39 -5.80 -1.98; Mo -3.74 -2.47 -4.25; Si -3.73 2.73 -4.28; O -0.51 5.58 3.08; Si 3.01 -3.79 -4.26; O 1.90 3.88 4.81; Mo -0.34 -0.54 -6.52; Si 3.04 4.03 -4.22; Si 4.22 4.73 -1.95; Si 0.79 -5.10 -4.21; Si 5.79 -0.97 3.22; Si -3.39 -1.94 5.47; O -3.84 -3.18 4.52; O -2.11 4.38 4.72; Si 5.29 0.11 -4.23; Si 6.46 0.73 -1.98; Si 1.91 0.77 -6.48; Mo 0.75 5.34 -4.18; Si -3.52 -4.55 3.73; Si -0.37 2.08 -6.53; Si -2.69 3.10 5.51; O -6.41 -0.83 2.31; O -1.41 2.51 6.29; O 5.57 0.37 4.10; Si 6.54 2.39 0.21; Si 1.90 -1.84 -6.51; Si -2.60 0.78 -6.51; O 2.62 -0.67 6.53; Si -1.92 5.73 3.87; Si -0.32 -3.13 -6.46; Si -0.47 1.43 7.05; Mo 5.32 -2.49 -4.23; Si -2.61 -1.84 -6.50; O -2.21 -2.45 6.46; O -3.19 5.85 2.88; Si 5.30 2.72 -4.21; Si -5.97 -1.18 -4.20; Mo 1.90 3.38 -6.46; Mo 6.46 3.34 -2.01; Si 0.68 -5.07 5.55; O -4.83 -5.03 2.91; Si -3.70 -5.09 -4.22; O 5.58 4.38 2.68; Si -7.18 -1.83 -1.95; Mo 4.17 -0.54 -6.48; Si -4.87 -5.67 -2.03; Mo -2.61 3.38 -6.49; O 7.58 1.47 1.07; O -0.54 -4.52 6.43; O -4.68 -1.41 6.29; Si 4.15 2.06 -6.51; Si -0.34 4.70 -6.52; Si 2.70 4.97 5.72; O 0.75 2.20 7.75; Mo 1.92 -4.44 -6.50; O -6.81 -4.17 1.47; Mo -4.85 -0.53 -6.51; O -3.21 -5.75 4.77; O 4.30 -2.74 6.35; Si 6.15 1.43 5.19; O 5.01 1.77 6.28; O -1.43 0.64 8.08; Si -5.97 -3.78 -4.26; Mo -2.59 -4.46 -6.47; Si -1.40 -3.53 7.36; Si 3.45 -1.77 7.35; O -3.92 3.62 6.43; Si 4.19 -3.14 -6.51; Si -4.89 2.06 -6.54; O -6.05 0.82 5.82; O 6.55 2.82 4.50; Si -6.15 -5.49 2.14; Mo 5.29 5.32 -4.24; O -4.07 0.80 7.57; Mo -7.17 -4.45 -2.04; Si -0.32 -5.78 -6.47; Si -4.83 -3.13 -6.51; O 3.79 4.18 6.62; Si -7.79 -3.94 0.19; Si -5.30 -0.06 6.94; O -0.33 -2.79 8.32; Mo 7.56 1.41 -4.23; O 1.89 -5.65 6.48; Si 6.79 4.20 3.74; Si 0.77 0.14 -8.82; O 1.60 5.83 6.54; O 2.36 -2.58 8.24; Si -1.50 -1.09 -8.79; Mo -1.47 1.45 -8.75; Si 4.17 4.69 -6.49; O -7.68 -2.25 4.23; Si 4.47 2.88 7.34; O 3.35 2.17 8.24; Si -2.91 0.53 8.68; Si 6.45 0.77 -6.52; Mo 0.81 -2.51 -8.83; Si 0.81 2.75 -8.80; Mo 3.04 1.44 -8.70; Si 3.06 -1.17 -8.75; Si 1.87 2.17 8.93; O 4.53 -1.01 8.27; Si 7.55 4.03 -4.23; Si -1.47 -3.92 -8.64; Si -3.74 0.11 -8.86; O -2.48 -4.42 8.20; Si 1.05 -2.86 9.16; Mo 6.42 3.37 -6.48; O 8.26 4.11 3.09; O -3.10 -1.00 9.20; Si -7.11 -1.84 -6.49; Si -1.48 4.06 -8.80; Mo -3.71 -2.52 -8.73; O -6.73 -3.72 6.19; O 6.78 5.48 4.70; Si -3.72 2.74 -8.77; Si -4.86 -5.77 -6.50; O 1.70 0.80 9.79; Si 3.04 -3.83 -8.77; Si 2.99 4.03 -8.70; Si 8.71 4.68 -1.97; O -2.93 5.33 8.08; Si 0.81 -5.11 -8.82; Mo 0.78 5.34 -8.70; Si 5.31 0.09 -8.78; Si -8.08 -3.32 5.39; O -6.41 -0.43 8.04; O 8.40 5.84 1.21; O -5.07 -3.89 8.22; Mo 5.30 -2.51 -8.70; O -3.06 1.51 9.96; O 0.84 -1.75 10.35; O 5.77 3.32 8.20; Si -6.05 -4.76 7.24; Si -8.25 -5.10 -4.23; Si 5.32 2.72 -8.74; Mo -7.11 -4.46 -6.48; O 1.73 3.43 9.90; Si -5.97 -1.19 -8.81; Si 9.29 4.90 2.14; Si -3.79 -4.22 9.14; Si -1.65 5.67 9.00; O -1.03 4.41 9.82; Si 5.91 -0.69 9.04; Si -3.74 -5.11 -8.83; O 1.27 -4.26 9.93; O -8.66 -4.68 4.75; Si -0.99 -2.78 -10.61; Mo -0.39 -0.48 -11.01; Si -0.32 2.08 -10.93; Si -9.44 -5.73 -1.99; Si -6.01 -3.84 -8.71; O -3.32 -3.14 10.30; Si -3.13 -1.49 10.79; Si 1.95 -1.69 -11.05; Mo 5.30 5.34 -8.70; O 5.64 0.57 10.04; Si 1.97 0.81 -11.46; Mo 7.56 1.43 -8.78; Si -2.61 0.93 -11.34; Mo 4.18 -0.56 -10.90; Mo 1.97 3.42 -11.04; Mo -2.64 3.45 -10.90; Si 4.20 1.98 -10.86; Si 8.68 4.69 -6.51; Mo 9.79 5.34 -4.25; Mo -4.87 -0.54 -10.98; Si 4.21 -3.11 -10.87; Mo 1.95 -4.52 -11.08; O -7.25 -5.42 8.09; Si 6.88 3.82 9.25; Mo -2.61 -4.57 -11.00; Si 7.52 4.02 -8.78; O -4.16 -5.46 10.15; Si -5.00 -3.14 -10.80; Si -0.34 4.58 -11.44; Si -4.85 2.09 -11.20; Si 4.14 4.68 -10.76; O -7.22 -1.94 9.99; O 8.14 4.43 8.46; Si -0.38 -5.75 -11.26; Si -9.36 -5.77 -6.49; Si 9.25 4.89 7.37; O 6.10 4.87 10.27; Si 6.39 0.66 -11.22; O 7.38 2.64 10.31; Si -8.22 -5.13 -8.82; Mo 6.38 3.40 -10.98; Si -7.15 -1.92 -11.27; Si -4.93 -5.73 -11.38; Mo -7.14 -4.48 -10.94; Mo 9.79 5.35 -8.70; O -8.93 -5.08 10.18; Si 8.78 4.74 -10.85; Si -9.37 -5.68 -11.24"}, "notes_on_the_results": {"doubts": ["The clean interface is only metastable. ", "In r²SCAN, at the interface, the cell without the guest is magnetic, which may be an artefact."]}, "run_times": ["relaxations with the learned potential PET-MAD, which propose the guest's sites, 3 runs (81 to 260 atoms): 52 to 1,603 s each on 16 vCPUs (Intel Xeon).", "r²SCAN relaxation, 4 runs (81 atoms): 50 to 350 s each on 8 vCPUs (AMD EPYC, Intel Xeon).", "r²SCAN single point, with a search for lower electronic states, in the DFT code, 4 runs (81 atoms): 231 to 279 s each on 8 vCPUs (AMD EPYC).", "PBEsol stresses of the perfect crystal, for its lattice, in the DFT code (3 atoms): 20 s on 16 vCPUs (AMD EPYC).", "PBEsol single point, with a search for lower electronic states, in the DFT code, 4 runs (81 atoms): 78 to 302 s each on 8 vCPUs (AMD EPYC, Intel Xeon).", "RPBE stresses of the perfect crystal, for its lattice, in the DFT code (3 atoms): 19 s on 16 vCPUs (AMD EPYC).", "RPBE single point, with a search for lower electronic states, in the DFT code, 4 runs (81 atoms): 85 to 298 s each on 8 vCPUs (AMD EPYC, Intel Xeon).", "r²SCAN relaxation, 12 runs (260 atoms): 256 to 1,438 s each on 16 vCPUs (AMD EPYC, Intel Xeon).", "r²SCAN single point, with a search for lower electronic states, in the DFT code, 2 runs (260 atoms): 102 to 262 s each on one H200.", "r²SCAN single point, with a search for lower electronic states, in the DFT code, 3 runs (260 atoms): 1,047 to 1,187 s each on 32 vCPUs (AMD EPYC, Intel Xeon).", "r²SCAN single point, with a search for lower electronic states, in the DFT code, 9 runs (260 to 432 atoms): 49 to 306 s each on one H100.", "r²SCAN single point, with a search for lower electronic states, in the DFT code, in which at least one calculation stopped for want of memory: 937 s on 32 vCPUs (Intel Xeon).", "PBEsol single point, with a search for lower electronic states, in the DFT code, 5 runs (260 to 432 atoms): 21 to 131 s each on one H100.", "PBEsol single point, with a search for lower electronic states, in the DFT code, 2 runs (260 atoms): 39 to 122 s each on one H200.", "RPBE single point, with a search for lower electronic states, in the DFT code, 5 runs (260 to 432 atoms): 19 to 180 s each on one H100.", "RPBE single point, with a search for lower electronic states, in the DFT code, 2 runs (260 atoms): 56 to 138 s each on one H200.", "r²SCAN relaxation, 14 runs (260 to 432 atoms): 19 to 81 s each on one H100.", "rev-vdW-DF2 stresses of the perfect crystal, for its lattice, in the DFT code (3 atoms): 36 s on 16 vCPUs (Intel Xeon).", "rev-vdW-DF2 single point, with a search for lower electronic states, in the DFT code, 2 runs (81 atoms): 101 to 112 s each on 8 vCPUs (AMD EPYC).", "rev-vdW-DF2 single point, with a search for lower electronic states, in the DFT code, 2 runs (432 atoms): 21 to 34 s each on one H100."]}